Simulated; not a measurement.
{"formula": "NaBrO3", "space_group": "P2_13", "property": "the elastic constants, and the bulk, shear and Young's moduli", "method": {"name": "small strains, starting from the crystal as relaxed in LDA", "program": "our DFT code", "run_in": "LDA", "as_run": ["Our DFT code strained the relaxed crystal, in LDA."], "in_general": "The cell is strained slightly along each independent direction, its atoms are relaxed, and the elastic constants are read from the stresses, in the ground state's own method and magnetic order. The moduli are Hill's means for a dense polycrystal at 0 K. They say how a perfect crystal gives at first, and nothing of when it yields or breaks. Our DFT code, VASP or ABINIT gives the forces and stresses, and our own scripts fit the constants to them. Outside our DFT code they also relax the atoms, and they correct VASP's stress for its cutoff."}, "notes": ["Our DFT code strained the relaxed crystal, in LDA."], "values": {"bulk_modulus_in_GPa": 41, "shear_modulus_in_GPa": 23, "Young's_modulus_in_GPa": 58}, "structure": {"cell": {"a": 6.492}, "sites": [["Na", "4a", 0.0793, 0.0793, 0.0793], ["Br", "4a", 0.4001, 0.4001, 0.4001], ["O", "12b", 0.0106, 0.2207, 0.4019]], "relaxed_in": "LDA", "starting_structure": "a measured one from the Crystallography Open Database"}, "notes_on_the_results": {"notes": ["Elastic constants in GPa (atoms relaxed under strains of about 1%): C₁₁ = 77.7, C₁₂ = 23.2, C₄₄ = 20.4.", "A polycrystal, by Hill's mean: bulk modulus 41.3 GPa, shear modulus 22.9 GPa, Young's modulus 58.1 GPa, Poisson's ratio 0.27."]}, "run_times": {"this_calculation": ["Our DFT code, LDA relaxation in a fixed cell for the elastic constants, 2 runs (20 atoms, 5×5×5 k-mesh): 30 s (7 steps) and 30 s (6 steps) on 16 vCPUs (AMD EPYC).", "Our DFT code, LDA relaxation in a fixed cell for the elastic constants (20 atoms, 5×5×5 k-mesh, 3 steps): 12 s on 4 vCPUs (AMD EPYC).", "Together these used 17 vCPU-minutes."]}}